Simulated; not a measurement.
{"formula": "C11H10BrNO2", "space_group": "P2_1", "property": "band gap", "method": {"name": "HSE06, without phonons or spin–orbit coupling, but for the values that name the coupling", "program": "dft", "known_error": ""}, "notes": ["HSE06's band edges were sought on its k-mesh, at points where the ground state's bands lie at or near their edges, and where its own levels pointed to a narrower gap. So a place that symmetry doesn't fix is usually taken from those bands, and is only rough.", "Coordinates of k are in the reciprocal axes of the conventional cell."], "caution": "The crystal's structure or ground state is in some doubt; see the notes after the results.", "structure": {"cell": {"a": 4.479, "b": 7.444, "c": 14.768, "beta": 89.85}, "sites": [["C", "2a", 0.0447, 0, 0.1969], ["C", "2a", 0.0721, 0.2719, 0.1138], ["C", "2a", 0.1076, 0.8585, 0.2644], ["C", "2a", 0.0847, 0.05, 0.7049], ["C", "2a", 0.1445, 0.7074, 0.9455], ["C", "2a", 0.139, 0.9074, 0.551], ["C", "2a", 0.1713, 0.1675, 0.1862], ["C", "2a", 0.1763, 0.4365, 0.861], ["C", "2a", 0.2028, 0.0697, 0.6086], ["C", "2a", 0.2745, 0.5385, 0.9332], ["C", "2a", 0.2652, 0.2545, 0.8297], ["H", "2a", 0.0967, 0.3714, 0.449], ["H", "2a", 0.1459, 0.5011, 0.2963], ["H", "2a", 0.0892, 0.1829, 0.5762], ["H", "2a", 0.1664, 0.4045, 0.1037], ["H", "2a", 0.2146, 0.7884, 1.0024], ["H", "2a", 0.2208, 0.9224, 0.4821], ["H", "2a", 0.2177, 0.9546, 0.7437], ["H", "2a", 0.3425, 0.2148, 0.2322], ["H", "2a", 0.4403, 0.1022, 0.609], ["H", "2a", 0.4463, 0.492, 0.979], ["O", "2a", 0.2932, 0.8563, 0.3242], ["O", "2a", 0.4525, 0.1537, 0.8609], ["N", "2a", 0.0873, 0.2176, 0.7546], ["Br", "2a", 0.3427, 0.6897, 0.5975]], "relaxed_in": "r²SCAN+rVV10", "starting_structure": "a measured one from the Crystallography Open Database"}, "values": {"band_gap_eV": 3.91, "gap_type": "indirect", "valence_top_at": "zone-boundary point k = (0.5, 0, 0.5)", "conduction_bottom_at": "near k = (0, 0.37, 0.5)", "least_direct_gap_eV": 4.0, "least_direct_gap_at": "near k = (0, 0.39, 0)", "band_gap_with_spin_orbit_eV": 3.88}, "ground_state": {"method": "r²SCAN+rVV10", "program": "dft", "energy_above_hull_meV_per_atom": 220, "band_gap_eV": 3.09, "magnetic_order": "none"}, "notes_on_the_results": {"notes": ["The gap with spin–orbit coupling is HSE06's, less the 0.03 eV that the coupling takes from the gap in r²SCAN on this structure.", "The remaining notes are on the crystal's structure and ground state.", "Its volume ends 8% smaller and its cell's a ends 7% shorter than in the measured structure from which it began. The calculation leaves out thermal and zero-point expansion."]}, "run_times": {"this_property": ["HSE06 single point with band energies (50 atoms, 18 k-points, bands at 10 k-points): 53 s on 16 vCPUs (AMD EPYC).", "r²SCAN single point, 2 runs (50 atoms): 11 s (24 k-points) and 19 s (80 k-points) on 16 vCPUs.", "r²SCAN single point with band energies, 3 runs (50 atoms, 24 k-points): from 17 s (bands at 33 k-points) to 21 s (bands at 52 k-points) on 16 vCPUs (AMD EPYC), summing to 58 s.", "r²SCAN+SOC single point with band energies (50 atoms, 24 k-points, with a search for the band edges over many further k-points): 1.7 min on 16 vCPUs (AMD EPYC).", "Together these used 65 vCPU-minutes.", "Of these, the runs added for a study of the band edges with spin–orbit coupling (methods run: r²SCAN, r²SCAN+SOC) used 50 vCPU-minutes.", "A calculation may also rest on runs that weren't added for it."]}}